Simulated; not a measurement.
{"formula": "RbKPaCl6", "space_group": "P-31c", "property": "refractive index and optical absorption", "method": {"name": "r²SCAN+rVV10 by independent particles, moved to HSE06's gap, without excitons, local fields, phonons or spin–orbit coupling", "program": "dft", "known_error": "We have no test on magnets, and in our tests on 54 other crystals with direct gaps over 1.2 eV, it missed the refractive index measured below the gap by 3% on average."}, "notes": ["Spin–orbit coupling, which is left out, splits a partly filled f shell, and may change the gap and this spectrum markedly.", "The onsets share the error of HSE06's gap. We have no test on such magnets, and in our tests on four magnetic dioxides of actinides HSE06 missed the measured gap by 0.3 eV on average.", "The remaining notes are on the crystal's structure and ground state.", "Few compounds of Pa have been made, so a missing competing phase is likelier than usual.", "A partly filled 5f shell has several states in r²SCAN, and a calculation can end in one that is up to 0.1 eV per atom above the lowest, with another gap and another ranking of the magnetic orders.", "r²SCAN puts the filled 5f levels of protactinium too high and the empty ones too low, so the real gap may be much wider than r²SCAN's, as it was by 1.5 to 2 eV in our tests of three dioxides.", "With spin–orbit coupling a gap in r²SCAN+rVV10 is usually too narrow, so it needn't be nearer the real one than the gap without.", "r²SCAN+rVV10 can choose the wrong magnetic order, or give one to a crystal that really has none."], "caution": "Some of these results are doubtful; see the notes after them.", "structure": {"cell": {"a": 7.716, "c": 12.314}, "sites": [["Rb", "2b", 0, 0, 0], ["K", "2c", "1/3", "2/3", 0.25], ["Pa", "2d", "2/3", "1/3", 0.25], ["Cl", "12i", 0.0447, 0.3882, 0.6282]], "relaxed_in": "r²SCAN+rVV10", "starting_structure": "a calculated one from the Alexandria database"}, "values": {"refractive_index_at_long_wavelengths": 1.58, "electronic_permittivity": 2.48, "refractive_index_at_589_nm": 1.59, "refractive_index_at_589_nm_by_polarisation": {"across c": 1.6, "along c": 1.58}, "birefringence_at_long_wavelengths": 0.014, "birefringence_at_589_nm": 0.015, "abbe_number": 48, "onset_of_direct_absorption_at_1_per_μm_eV": 4.94, "onset_above_band_gap_eV": 1.45, "onset_of_direct_absorption_at_10_per_μm_eV": 5.03, "direct_absorption_at_589_nm_per_μm": 0, "efficiency_of_an_ideal_solar_cell_0.5_μm_thick_by_direct_absorption_percent": 0.1}, "ground_state": {"method": "r²SCAN+rVV10", "program": "dft", "energy_above_hull_meV_per_atom": 32, "magnetic_order": "ferromagnetic", "kind_of_order_is_decided_in_this_method": false}, "notes_on_the_results": {"notes": ["Every transition is moved up by 2.12 eV, which makes the least direct gap 3.48 eV, as in HSE06. That is also its band gap.", "The transition across r²SCAN+rVV10's least direct gap, at Γ, is forbidden or nearly so: its Kane energy 2|p|²/m is under 0.01 eV. No transition at that point up to 3.0 eV higher has a mean Kane energy of 1 eV.", "Direct absorption that is under 1 per μm, but can still matter in a thick piece, begins at the least direct gap of 3.48 eV.", "The polarisations' onsets lie close together: their spread, from where one reaches 1 per μm to where all do, is 0.01 eV.", "Up to 10 eV, the mean ε₂, smoothed by 0.1 eV, has peaks of 0.44 at 5.1 eV, 1.6 at 7.2 eV and 4.7 at 9.2 eV.", "The shift exceeds the gap that it corrects, so the strength of the absorption near the edge is uncertain. Where that absorption is strong, the index is uncertain too, even at long wavelengths. In a magnet one shift for all transitions is crude, and those within an ion's own shell, which colour many such crystals, are missing. With Pa, spin–orbit coupling could lower the edge by anything from almost nothing to about 1.2 eV, and no value from this spectrum is corrected for that. If p, d or f levels of Pa form a band edge, spin–orbit coupling mixes them, which can brighten a weak or forbidden transition, though not one that parity forbids. r²SCAN+rVV10 misplaces the f levels of Pa, so the transitions from or to them are unreliable.", "The remaining notes are on the crystal's structure and ground state.", "The ground state's moments on protactinium are the spins alone, without the orbital moments that spin–orbit coupling brings. The real moments on protactinium, and their order, may be quite different, or they may vanish.", "The magnetic order is undecided, since the lowest states are too close to rank with confidence. The spins lie 7.6 Å or more apart and hardly couple, so they would be paramagnetic at all but the lowest temperatures."]}, "run_times": {"this_property": ["HSE06 single point with band energies (18 atoms, 18 k-points, bands at 2 k-points, spin-polarised): 5.5 min on 16 vCPUs (Intel Xeon).", "HSE06 single point with band energies (18 atoms, 18 k-points, bands at 2 k-points, spin-polarised): 2.6 min on 32 vCPUs (Intel Xeon).", "PBEsol+U single point, 2 runs (18 atoms, 2×2×2 k-mesh, spin-polarised): 23 to 34 s each on 4 vCPUs (Intel Xeon).", "PBEsol+U search for the lowest filling of the orbitals (18 atoms, 2×2×2 k-mesh, spin-polarised, light settings): 23 s on 4 vCPUs (Intel Xeon).", "r²SCAN+rVV10 single point with independent-particle optics, 2 runs (18 atoms, 75 k-points, spin-polarised): 72 s (1 k-point for the optics, 55 empty bands) and 12 min (132 empty bands, k·p interpolation between the k-points) on 16 vCPUs (Intel Xeon).", "Together these used 6.4 vCPU-hours."]}}